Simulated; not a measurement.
{"formula": "Ti2Sn", "space_group": "P6_3/mmc", "property": "optical response and colour of a metal", "method": {"name": "r²SCAN", "program": "dft", "known_error": "In our tests on 21 metals, its reflectance near 633 nm missed the measured one by 4 percentage points in the median, but by 19 to 28 in copper, TiN and AuAl₂, and in an earlier test by 38 in VN."}, "notes": ["The spectrum is that of independent particles, without local fields or spin–orbit coupling. The free electrons' damping isn't calculated, but taken as 0.1 eV. The transitions between bands are smeared by 0.1 eV, and their lifetimes, which would smooth peaks and dips, are left out.", "A reflectance is a flat surface's at normal incidence, and the colour is that of its mirror reflection in daylight. They and ε are means over polarisations. The film is free-standing and has that mean ε, and the sunlight is AM1.5G. The sphere is far smaller than the wavelength, and a value for a range is a mean over photon energy. The dip is the lowest clear local minimum from 390 to 750 nm, and its place is only rough.", "The lowest plasmon is taken as the first energy at which ε₁ rises through zero with an ε₂ under 2, or under 5 if that zero is sharp. The strongest peak of energy loss can lie far higher. Over 8 eV ε₁ often grazes zero, so the plasmon can be many eV wide, and another zero could have counted. Its energy hasn't been tested against measurement.", "The remaining notes are on the crystal's structure and ground state.", "A real form can lie above another if it is made at high pressure or temperature. DFT can also misrank two forms, as r²SCAN puts rutile above anatase, and hcp Co above bcc."], "caution": "The crystal's structure or ground state is in some doubt; see the notes after the results.", "values": {"unscreened_plasma_energy_of_free_electrons_eV": 1.64, "least_unscreened_plasma_energy_over_polarisations_eV": 1.21, "polarisation_of_plasmon_and_onset": "along c", "lowest_plasmon_eV": 17.13, "interband_onset_eV": null, "reflectance_percent": {"450 nm": 45, "550 nm": 52, "633 nm": 52, "650 nm": 50}, "permittivity_at_633_nm": {"ε1": 4.6, "ε2": 21}, "dip_in_reflectance": {"wavelength_nm": 670, "reflectance_percent": 49}, "interband_ε2": {"0.5 eV": 80, "0.75 eV": 46, "1 eV": 36, "1.25 eV": 33, "1.5 eV": 24, "2 eV": 22, "3 eV": 14, "5 eV": 9.7}, "colour_CIELAB": {"L*": 77, "a*": -1, "b*": 6, "C*": 6}, "sunlight_absorbed_by_an_opaque_piece_percent": 45, "daylight_through_a_10_nm_film_percent": 24, "width_of_hyperbolic_range_eV": 0.0, "absorption_of_a_small_sphere_in_water_um2_per_um3": {"400 to 700 nm": 15, "700 to 1350 nm": 5.5}, "mean_interband_ε2_from_800_to_2500_nm": 41}, "structure": {"cell": {"a": 4.734, "c": 5.626}, "sites": [["Ti", "2a", 0, 0, 0], ["Ti", "2c", "1/3", "2/3", 0.25], ["Sn", "2d", "1/3", "2/3", 0.75]], "relaxed_in": "r²SCAN", "starting_structure": "a measured one from the Crystallography Open Database"}, "ground_state": {"method": "r²SCAN", "program": "dft", "energy_above_hull_meV_per_atom": 14, "magnetic_order": "none"}, "notes_on_the_results": {"notes": ["The free electrons' plasma energy is 1.64 eV (1.2 across c and 2.3 along c). The plasmon is given for light polarised along c, where the crystal conducts best. That polarisation's ε₁ first rises through zero at 1.48 eV, but with an ε₂ of 16 that is too damped to count as a plasmon. The lowest zero that is sharp, or has little loss, is the plasmon at 17.13 eV.", "Up to 8 eV, the mean ε₂ of the transitions between bands has a local peak of 11 at 6.5 eV. For light polarised along c, the ε₂ of the transitions between bands is already over 1 at 0.3 eV, the lowest energy that is looked at, so no onset is given. A clear window, in which it stays under 1 just above the plasmon, is looked for only where the plasmon lies under 5 eV.", "The absorption of a small sphere of it in water has no strong, clear peak between 0.5 and 5 eV, but rises to 54 μm² per μm³ by 5 eV. The sphere's plasmon needs ε₁ near −3.5 and a small ε₂.", "From 0.3 eV, the lowest energy that is looked at, to 1.35 eV, ε₁ is negative for one polarisation and positive for another, and that is the widest of several such stretches. But to count as hyperbolic it has to be larger in size than ε₂ in both, and no such range is 0.05 eV wide. Within that stretch it comes nearest at 0.92 eV, where ε is 14 + 39i across c and −12 + 34i along c.", "The remaining notes are on the crystal's structure and ground state.", "The crystal lies 14 meV per atom above another structure of this formula, one from Alexandria in space group Pnma."]}, "run_times": {"this_property": ["r²SCAN single point with independent-particle optics (6 atoms, 648 k-points, 53 empty bands): 7.4 min on 4 vCPUs (AMD EPYC)."]}}